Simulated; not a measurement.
{"formula": "Ba6IrSe2I3", "space_group": "C2/m", "property": "relaxed structure and formation energy", "method": {"name": "r²SCAN+rVV10", "program": "our DFT code"}, "notes": ["A learned potential took the relaxation's first steps, and DFT finished it. No distortion of lower symmetry was looked for, except any that an order of spins or orbitals brings, so the crystal may be unstable against one.", "The values with spin–orbit coupling rest on a further run, with no atom moved and the spins started along c. All the others leave it out. In our tests on six compounds, our DFT code and VASP differed by 0.01 eV per atom on average in the coupling's effect on the formation energy.", "In our tests the cohesive energies of 22 transition metals missed by 0.4 eV per atom on average, and a compound carries its elements' errors in proportion.", "A label such as Ba1 counts that element's sites, in the structure's order.", "The formation energy is relative to bcc Ba, fcc Ir, trigonal Se and solid I₂.", "Our list of phases has no other structure of this formula, so none was compared.", "Its gap is called direct or indirect in the zone of the magnetic cell, which is twice as large as the crystal's primitive cell and folds its bands.", "Its band edges weren't searched for again with spin–orbit coupling, so its gap with that may be too wide. Its two gaps alone don't show whether spin–orbit coupling has inverted the bands.", "r²SCAN+rVV10 can choose the wrong magnetic order, or give one to a crystal that really has none."], "caution": "Some of these results are doubtful; see the notes after them.", "values": {"formation_energy_eV_per_atom": -1.675, "energy_above_hull_meV_per_atom": 0, "cohesive_energy_eV_per_atom": 4.24, "band_gap_eV": 0.13, "gap_is_direct": true, "least_direct_gap_eV": 0.13, "density_g_per_cm3": 5.42, "volume_Å3_per_atom": 39.66, "magnetic_order": "antiferromagnetic", "kind_of_order_is_decided_in_this_method": true, "net_moment_μB_per_formula_unit": 0.0, "formation_energy_with_spin_orbit_eV_per_atom": -1.663, "band_gap_with_spin_orbit_eV": 0.18, "dimensions_of_bonding": 3, "is_polar": false, "nearest_neighbours_Å": {"Ba–Ir": 3.02, "Ba–Se": 3.27, "Ba–I": 3.6}, "neighbours": {"Ba1": "1 Ir at 3.12 Å, 2 Se at 3.27 Å and 3 I (2 at 3.63 and 1 at 3.74 Å)", "Ba2": "1 Ir at 3.02 Å, 2 Se at 3.27 and 3.30 Å and 3 I (1 at 3.60, 1 at 3.61 and 1 at 3.74 Å)", "Ir": "6 Ba (4 at 3.02 and 2 at 3.12 Å) [octahedron]", "Se": "6 Ba (4 at 3.27 and 2 at 3.30 Å)", "I1": "6 Ba (4 at 3.60 and 2 at 3.74 Å)", "I2": "6 Ba (2 at 3.61, 2 at 3.63 and 2 at 3.74 Å)"}, "lowest_mixture_of_other_formulas": [{"formula": "Ba4IrSeI2", "space_group": "P2/m", "share_of_atoms": 0.667, "formation_energy_eV_per_atom": -1.502, "structure_is_from": "Alexandria"}, {"formula": "Ba2SeI", "space_group": "R-3m", "share_of_atoms": 0.333, "formation_energy_eV_per_atom": -2.019, "structure_is_from": "Alexandria"}], "energy_above_that_mixture_meV_per_atom": -1}, "structure": {"cell": {"a": 8.233, "b": 14.093, "c": 8.651, "beta": 108.5}, "sites": [["Ba", "4i", 0.2464, 0, 0.7903], ["Ba", "8j", 0.2207, 0.1552, 0.2014], ["Ir", "2a", 0, 0, 0], ["Se", "4g", 0, 0.3342, 0], ["I", "2d", 0, 0.5, 0.5], ["I", "4h", 0, 0.174, 0.5]], "relaxed_in": "r²SCAN+rVV10", "before_relaxation": {"source": "a calculated one from the Alexandria database", "space_group": "C2/m", "cell": {"a": 8.314, "b": 14.349, "c": 8.823, "beta": 108.38}, "sites": [["Ba", "4i", 0.2467, 0, 0.7955], ["Ba", "8j", 0.223, 0.1562, 0.2009], ["Ir", "2a", 0, 0, 0], ["Se", "4g", 0, 0.3337, 0], ["I", "2d", 0, 0.5, 0.5], ["I", "4h", 0, 0.1721, 0.5]]}}, "notes_on_the_results": {"notes": ["The hull is built from a list of measured and predicted phases of these elements, in the same method. Most of those were relaxed by a learned potential and then loosely by DFT, which in a few left the potential's cell as it was. Unlike the crystal, the competing phases and elements weren't searched for opposed orders of spins that no one atom holds, which could lower some of them.", "Through its 2 Se and 3 I, each Ba shares edges with 8 Ba, and corners with 9 Ba (Ba–Se/I–Ba 75 to 180°). That count leaves out Ir.", "The relaxed crystal is itself among the listed phases, one from Alexandria.", "Each spin is spread over several atoms or lies between them. The spin density's absolute value adds up to 2.11 μB per formula unit, and the moments within atomic spheres, without their signs, to 0.55. The state that counts as parallel spins has a net moment of 1.97 μB per formula unit.", "In its magnetic order, a distortion strains the crystal by up to 0.9% and shifts atoms by up to 0.09 Å, which is averaged out in the structure that is given.", "In r²SCAN+rVV10, a gap as narrow as this crystal's is often half the real one, or less."], "on_the_method": {"known_error": "On compounds with a large volume per atom in our tests, it missed measured formation enthalpies by 0.06 eV per atom and volumes by 1.7% on average. Its competing phases and elements may have used any of our builds. Put on one zero, their energies agreed within 0.13 meV per atom in nine of ten, but about one magnetic run in fifty ended in another state."}}, "run_times": {"relaxation_and_ground_state": ["The learned potential PET-MAD, first guess at the structure, which DFT may not use (12 atoms): 17 s on 4 vCPUs (Intel Xeon).", "Our DFT code, r²SCAN+rVV10 single point (12 atoms, 3×3×3 k-mesh, spin-polarised): 46 s on 4 vCPUs (Intel Xeon).", "Our DFT code, r²SCAN+rVV10 single point, 10 runs (light settings): from 10 s (12 atoms, 100 k-points) to 52 s (24 atoms, 48 k-points, spin-polarised) on 16 vCPUs, summing to 4.8 min.", "Our DFT code, r²SCAN+rVV10 relaxation, 4 runs (12 atoms): from 14 s (192 k-points, 2 steps) to 67 s (100 k-points, spin-polarised, 7 steps) on 16 vCPUs, summing to 3.0 min.", "Our DFT code, r²SCAN+rVV10 single point, 23 runs (spin-polarised, light settings): from 27 s (12 atoms, 40 k-points) to 16 min (24 atoms, 20 k-points) on 4 vCPUs (Intel Xeon), summing to 51 min.", "Our DFT code, r²SCAN+rVV10 single point, 8 runs (24 atoms, spin-polarised): from 52 s to 8.2 min (both of those: 96 k-points) on 16 vCPUs (Intel Xeon), summing to 30 min.", "Our DFT code, r²SCAN+rVV10 relaxation (24 atoms, 96 k-points, spin-polarised, 9 steps): 7.6 min on 16 vCPUs (Intel Xeon).", "Our DFT code, r²SCAN+rVV10 single point with band energies, 3 runs (24 atoms, spin-polarised): from 36 s (18 k-points, bands at 11 k-points) to 6.4 min (96 k-points, bands at 108 k-points) on 16 vCPUs (Intel Xeon), summing to 10 min.", "Our DFT code, r²SCAN+rVV10+SOC single point with band energies (24 atoms, 18 k-points, bands at 11 k-points): 47 min on 16 vCPUs (Intel Xeon).", "Together these used 31 vCPU-hours."]}}